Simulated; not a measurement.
{"formula": "ZrCo2", "space_group": "Fd-3m", "property": "magnetic ordering temperature, exchange couplings and magnons", "method": {"name": "r²SCAN linear response, with a classical Monte Carlo", "program": "The DFT code and UppASD 6.0.2"}, "notes": ["The spins are turned slightly, with all the electrons free to relax, and the energy is mapped on E = −Σ J e·e over pairs of unit vectors, so a positive J favours parallel spins.", "The Curie–Weiss temperature is much rougher than an ordering temperature, and can have the wrong sign where couplings compete.", "A coupling's neighbours are the number of such pairs that an atom of its first site has, on average.", "The remaining notes are on the crystal's structure and ground state.", "r²SCAN puts the magnetic metals Cr, Fe and Co too low in energy beside many of their compounds, so one that has been made can seem unstable, most of all where that element is among its competing phases.", "r²SCAN can give a metal moments that are too large, or that the real one lacks, and can choose the wrong order."], "caution": "Some of these results are doubtful; see the notes after them.", "values": {"curie_temperature_K": 480, "mean_field_temperature_K": 817, "curie_weiss_temperature_K": 817, "model_keeps_the_order": true, "magnon_bandwidth_meV": 607, "spin_wave_stiffness_meV_Å2": 196, "exchange_stiffness_pJ_per_m": 3.8, "mean_spins_with_what_they_induce_μB": {"Co": 1.01}, "chief_couplings": [{"pair": "Co–Co", "distance_Å": 2.46, "neighbours": 6, "J_meV": 34.2}, {"pair": "Co–Co", "distance_Å": 4.25, "neighbours": 12, "J_meV": 4.3}, {"pair": "Co–Co", "distance_Å": 4.91, "neighbours": 6, "J_meV": -2.5}, {"pair": "Co–Co", "distance_Å": 4.91, "neighbours": 6, "J_meV": 1.0}, {"pair": "Co–Co", "distance_Å": 5.49, "neighbours": 12, "J_meV": -2.2}, {"pair": "Co–Co", "distance_Å": 6.95, "neighbours": 6, "J_meV": -1.4}]}, "structure": {"origin_choice": 2, "cell": {"a": 6.946}, "sites": [["Zr", "8a", 0.125, 0.125, 0.125], ["Co", "16d", 0.5, 0.5, 0.5]], "relaxed_in": "r²SCAN", "starting_structure": "a measured one from the Crystallography Open Database"}, "measured": ["Measurements find no magnetic order, down to 4.2 K, by magnetic measurements (Muraoka et al., Journal of Physics F: Metal Physics, 1979)."], "ground_state": {"method": "r²SCAN", "program": "dft", "energy_above_hull_meV_per_atom": 34, "magnetic_order": "ferromagnetic"}, "notes_on_the_results": {"notes": ["In this calculation it is a metal. The moment on Zr (0.48 μB) counts as induced, and not as a spin. Induced moments are by Hirshfeld's partitioning.", "All of one atom's couplings add up to: Co +211 meV. The model fades them out between 12 and 24 Å, and each sum is of the faded ones, though the chief couplings are given whole.", "In the model this order is stable against every small turn, so no spiral, canting or other order lies lower.", "Moments this small change their size as they turn, which the model leaves out, so the temperatures may be wrong by a factor of two or more.", "The magnons are from linear spin-wave theory without anisotropy. The higher magnons would be broadened by the electrons' spin flips. The model holds these small moments at a fixed size, so its magnons may be far off.", "The response is on a k-mesh of 1,024 points, with a smearing of 0.1 eV.", "A metal's distant couplings converge slowly. In our test on 142 metals of up to 16 atoms, by the force theorem, a k-mesh 1.5 times as fine, with the couplings faded out by 36 Å, changed the mean-field temperature by a median 1%. It changed those stiffnesses and magnon speeds that we would give as values by a median 3%, and one in ten by over 14%, and it reversed the order's stability against small turns in 9 of the metals."]}, "run_times": {"this_property": ["r²SCAN single point (6 atoms, 6×6×6 k-mesh, spin-polarised, light settings): 4 s on 4 vCPUs (AMD EPYC).", "r²SCAN single point with exchange couplings (6 atoms, 1,024 k-points, spin-polarised): 10 min on 4 vCPUs (Intel Xeon).", "UppASD, classical Heisenberg Monte Carlo temperature scan with the model's ground state and spin waves (4 spins and 5,464 couplings per cell, supercells of some thousands of spins): 9.0 min on 4 vCPUs (AMD EPYC).", "Together these used 77 vCPU-minutes."]}}